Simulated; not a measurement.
{"formula": "CdGa4As4Se", "space_group": "R3m", "property": "barrier to an ion's migration", "of": {"ion": "Se", "charge": -2, "mechanism": "vacancy", "path": "the easiest"}, "method": {"name": "r²SCAN in a supercell, on paths from nudged elastic bands in the learned potential PET-MAD", "program": "The DFT code, with UPET 0.3.1 and ASE 3.30 for the paths", "known_error": "For doubly charged ions in crystals without moments we have compared only four barriers with measurements, which plain r²SCAN missed by 0.1 to 0.3 eV, three of them too low."}, "structure": {"cell": {"a": 4.042, "c": 50.452}, "sites": [["Cd", "3a", 0, 0, 0], ["Ga", "3a", 0, 0, 0.1964], ["Ga", "3a", 0, 0, 0.4004], ["Ga", "3a", 0, 0, 0.5941], ["Ga", "3a", 0, 0, 0.7984], ["As", "3a", 0, 0, 0.0513], ["As", "3a", 0, 0, 0.2453], ["As", "3a", 0, 0, 0.4493], ["As", "3a", 0, 0, 0.8473], ["Se", "3a", 0, 0, 0.6422]], "relaxed_in": "r²SCAN", "starting_structure": "a calculated one from the Materials Project"}, "values": {"barrier_eV": null}, "ground_state": {"method": "r²SCAN", "program": "dft", "energy_above_hull_meV_per_atom": 24, "magnetic_order": "none"}, "notes_on_the_results": {"notes": ["No barrier is given, since with the charge of Se as a simple ion, the vacancy's supercell has no gap left, so either that isn't its charge or the supercell is too small.", "The search ran in the learned potential PET-MAD, in a supercell of 70 atoms that repeats every 10.7 Å, with the crystal's lattice held. The vacancy is made by removing Se²⁻, against a uniform background charge.", "Energies are counted from the vacancy's lowest form, and the potential's values, in the same supercell, are in brackets. Those values and all of the potential's other figures below come from structures that the potential relaxed and DFT didn't. The hop calculated in r²SCAN is one of 4.04 Å along a, with its saddle at 1.70 eV (2.34).", "DFT's steps broke off before they had settled the saddle at 1.70 eV, so that energy is only the last step's, and is no result. The potential's own energies, on structures that it relaxed and DFT didn't, give 2.34 eV in this supercell. Taken as they stand, DFT's give a path in the ab plane at 1.70 eV. That figure comes from a run that broke down, so it is no result.", "In the supercell the potential has 2.34 eV for the saddle that limits its own easiest path, and on the same structures, with no atom moved, a second potential, PET-OMat, has 2.37 eV.", "The remaining notes are on the crystal's structure and ground state.", "At its size, the gap in r²SCAN is typically 20 to 40% too narrow, by our tests, and can be under half the real one."]}, "run_times": {"this_property": ["The learned potential PET-MAD, relaxations and nudged elastic bands for a vacancy's hops, then single points of the smaller cell in PET-OMat (69 atoms, at least 1 path, minima and saddles relaxed again with 279 atoms): 7.7 min on 16 vCPUs (AMD EPYC).", "The learned potential PET-MAD, finite-difference Hessian to precondition DFT's steps, 2 runs (69 atoms): 39 to 40 s each on 4 vCPUs (Intel Xeon).", "r²SCAN single point, 4 runs (69 atoms, 4 k-points, charged cell): 31 to 38 s each on 4 vCPUs (AMD EPYC), summing to 2.3 min.", "r²SCAN single point, 11 runs (69 atoms, 4 k-points, charged cell): 17 to 48 s each on 16 vCPUs, summing to 5.3 min.", "Together these used 3.7 vCPU-hours."]}}